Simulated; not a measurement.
{"formula": "MoO3", "space_group": "P2_1/c", "property": "lattice thermal conductivity", "of": {"temperature_K": 300}, "method": {"name": "the phonons' Boltzmann equation with three-phonon, four-phonon and isotope scattering, and wave-like tunnelling between branches, on forces from r²SCAN", "program": "The DFT code, phono3py 4.13 and FourPhonon 1.3, with our own scripts for the force constants", "known_error": "In our test of r²SCAN near 300 K on 44 crystals that are bonded in three dimensions, it lay typically 13% above single crystals' measured values and 50% above polycrystals', and one in ten was off by a factor of 2."}, "notes": ["The conductivity is a mean over directions, for the perfect lattice as it is at 0 K, whether or not that survives to this temperature.", "The force constants were fitted to the forces in 70 randomly displaced supercells, with Born charges found by perturbation theory with r²SCAN.", "The strongest bonds set the cubic forces' share, which says little of a loosely held atom.", "The carriers' medians are weighted by the heat that each mode carries, and that of the free path needn't be the product of the other two. These medians follow whichever modes still carry the heat, so more scattering can raise them.", "The carriers' speed along a direction is only its part that way, and the figures that name no direction are of the mean.", "Branches are counted from the lowest at each wavevector.", "The phonons' mesh has 175 wavevectors, and a listed mode's share of the heat is that of all its equivalent wavevectors together. The modes nearest Γ also stand for the longer waves that the mesh misses, so their shares, and those of the lowest frequencies, depend on the mesh.", "Tunnelling between branches is in the conductivity, and is left out of the shares of the heat and of the medians. Tunnelling isn't calculated again for any figure in grains, with one isotope or without four-phonon scattering.", "The grains' walls are taken to scatter every phonon.", "Wavevectors q are in the reciprocal axes of the conventional cell.", "The remaining notes are on the crystal's structure and ground state.", "The gap in r²SCAN is typically 20 to 30% too narrow, by our tests."], "values": {"conductivity_W_per_m_K": 4.6, "conductivity_by_axis_W_per_m_K": {"a": 7.4, "b": 3.5, "c": 4.9}, "principal_conductivities_W_per_m_K": [3.0, 3.5, 7.4], "isotopically_pure_conductivity_W_per_m_K": 4.6, "conductivity_in_100_nm_grains_W_per_m_K": 4.0, "lattice_thermal_diffusivity_mm2_per_s": 2.1, "isochoric_heat_capacity_MJ_per_m3_K": 2.25, "heat_carriers": {"median_free_path_nm": 8.7, "median_speed_km_per_s": 3.0, "median_lifetime_ps": 2.8, "percent_of_heat_capacity_that_carries_half_the_heat": 3.2}, "heat_carriers_along_the_best_direction": {"median_speed_km_per_s": 2.8, "median_lifetime_ps": 2.4, "percent_of_heat_capacity_that_carries_half_the_heat": 2.3}, "heat_carriers_along_the_worst_direction": {"median_speed_km_per_s": 2.0, "median_lifetime_ps": 3.4, "percent_of_heat_capacity_that_carries_half_the_heat": 1.1}, "frequency_below_which_heat_is_carried_cm-1": {"50%": 88, "90%": 560}, "percent_of_heat_by_frequency_cm-1": {"0 to 100": 59, "100 to 200": 18, "200 to 300": 6, "300 to 400": 4, "400 to 500": 2, "500 to 600": 2, "600 to 700": 4, "over 700": 4}, "percent_of_heat_by_branch": {"1": 18, "2": 17, "3": 12, "4": 4, "5": 3, "6": 3, "7 to 96": 42}, "modes_that_carry_the_most_heat": [{"branch": 2, "at": "q = (1/7, 0, −1/5)", "equivalent_wavevectors": 2, "frequency_cm-1": 24, "speed_km_per_s": 3.4, "lifetime_ps": 69, "percent_of_heat": 3.5}, {"branch": 1, "at": "q = (1/7, 0, 0)", "equivalent_wavevectors": 2, "frequency_cm-1": 29, "speed_km_per_s": 3.3, "lifetime_ps": 30, "percent_of_heat": 1.8}, {"branch": 1, "at": "q = (0, 0, 1/5)", "equivalent_wavevectors": 2, "frequency_cm-1": 25, "speed_km_per_s": 2.9, "lifetime_ps": 36, "percent_of_heat": 1.7}, {"branch": 2, "at": "q = (0, 1/5, 0)", "equivalent_wavevectors": 2, "frequency_cm-1": 30, "speed_km_per_s": 3.1, "lifetime_ps": 26, "percent_of_heat": 1.5}, {"branch": 3, "at": "q = (1/7, 1/5, 0)", "equivalent_wavevectors": 4, "frequency_cm-1": 63, "speed_km_per_s": 4.8, "lifetime_ps": 6.8, "percent_of_heat": 1.5}, {"branch": 3, "at": "q = (1/7, 1/5, −1/5)", "equivalent_wavevectors": 4, "frequency_cm-1": 54, "speed_km_per_s": 4.7, "lifetime_ps": 6.8, "percent_of_heat": 1.4}, {"branch": 1, "at": "q = (1/7, 1/5, −1/5)", "equivalent_wavevectors": 4, "frequency_cm-1": 33, "speed_km_per_s": 3.0, "lifetime_ps": 13, "percent_of_heat": 1.2}, {"branch": 1, "at": "q = (0, 1/5, 0)", "equivalent_wavevectors": 2, "frequency_cm-1": 24, "speed_km_per_s": 2.7, "lifetime_ps": 26, "percent_of_heat": 1.2}], "heat_capacity_weighted_anharmonic_linewidth_percent_of_frequency": 2.4, "cubic_forces_at_classical_thermal_displacements_percent_of_harmonic": 13, "four_phonon_percent_of_heat_carrying_phonons_scattering": 11, "tunnelling_percent_of_conductivity": 17}, "structure": {"cell": {"a": 7.192, "b": 7.62, "c": 10.526, "beta": 131.97}, "sites": [["Mo", "4e", 0.0389, 0.0436, 0.2871], ["Mo", "4e", 0.4589, 0.5349, 0.7083], ["O", "4e", 0.0221, 0.239, 0.7294], ["O", "4e", 0.2073, 0.0139, 0.9976], ["O", "4e", 0.2136, 0.0538, 0.5039], ["O", "4e", 0.284, 0.5351, 0.2835], ["O", "4e", 0.2864, 0.5357, 0.7883], ["O", "4e", 0.4894, 0.739, 0.2071]], "relaxed_in": "r²SCAN", "starting_structure": "a calculated one from the Materials Project"}, "ground_state": {"method": "r²SCAN", "program": "dft", "energy_above_hull_meV_per_atom": 0, "magnetic_order": "none"}, "notes_on_the_results": {"notes": ["The direction of the lowest principal value lies 1° from the normal to a and b.", "The conductivity would be 11% higher without four-phonon scattering, and 3% lower in the relaxation-time approximation.", "Our own correction for the longest sound waves, which phono3py's mesh samples poorly, gives 8% of the conductivity.", "A separate calculation of its harmonic spectrum, by frozen waves, found no imaginary mode at its own wavevectors."]}, "run_times": {"this_property": ["Drawing of randomly displaced supercells: 4 s on 4 vCPUs (Intel Xeon).", "r²SCAN single point, 74 runs: from 12 s (96 atoms, 6 k-points) to 97 s (160 atoms, 12 k-points) on 16 vCPUs (AMD EPYC), summing to 37 min.", "r²SCAN DFPT permittivity and Born charges with their ground state (32 atoms, 36 k-points, 36-point k-mesh for the density and further k-points of its own for the field's response): 51 s on 16 vCPUs (AMD EPYC).", "phono3py and FourPhonon, phonon Boltzmann transport with three-phonon scattering and randomly sampled four-phonon processes, after a fit of force constants to given forces (32 atoms, 175 three-phonon q-points): 9.0 min on 16 vCPUs (Intel Xeon).", "Together these used 12 vCPU-hours."]}}